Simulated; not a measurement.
{"formula": "Na3ScPu2Te6", "space_group": "C2/m", "property": "band gap", "method": {"name": "HSE06, without phonons or spin–orbit coupling", "program": "dft", "known_error": "We have no test on such magnets, and in our tests on four magnetic dioxides of actinides HSE06 missed the measured gap by 0.3 eV on average."}, "notes": ["Whether the gap is direct is judged in the zone of the magnetic cell, which is twice as large as the crystal's primitive cell and folds its bands.", "Spin–orbit coupling, which is left out, splits a partly filled f shell, and may change this gap markedly.", "The remaining notes are on the crystal's structure and ground state.", "A partly filled 5f shell has several states in r²SCAN, and a calculation can end in one that is up to 0.1 eV per atom above the lowest, with another gap and another ranking of the magnetic orders.", "r²SCAN+rVV10 can choose the wrong magnetic order, or give one to a crystal that really has none."], "caution": "The crystal's structure or ground state is in some doubt; see the notes after the results.", "structure": {"cell": {"a": 7.616, "b": 13.349, "c": 7.789, "beta": 109.43}, "sites": [["Na", "2a", 0, 0, 0], ["Na", "4g", 0, 0.3277, 0], ["Sc", "2d", 0, 0.5, 0.5], ["Pu", "4h", 0, 0.1658, 0.5], ["Te", "4i", 0.2616, 0, 0.7346], ["Te", "8j", 0.2362, 0.3415, 0.7332]], "relaxed_in": "r²SCAN+rVV10", "starting_structure": "a calculated one from the Alexandria database"}, "values": {"band_gap_eV": 1.67, "gap_type": "indirect", "least_direct_gap_eV": 1.82, "band_gap_with_spin_orbit_eV": null}, "ground_state": {"method": "r²SCAN+rVV10", "program": "dft", "energy_above_hull_meV_per_atom": 6, "band_gap_eV": 0.59, "band_gap_with_spin_orbit_eV": 0.5, "magnetic_order": "antiferromagnetic"}, "notes_on_the_results": {"notes": ["HSE06 with spin–orbit coupling isn't set up here for magnets. The change that the coupling makes in r²SCAN+rVV10 would leave a gap of 1.58 eV, but what it does to this partly filled shell there needn't hold in HSE06.", "The remaining notes are on the crystal's structure and ground state.", "The ground state's moments on plutonium are the spins alone, without the orbital moments that spin–orbit coupling brings. The real moments on plutonium, and their order, may be quite different, or they may vanish.", "The ground state's band edges weren't searched for again with spin–orbit coupling, so its gap with that may be too wide."]}, "run_times": {"this_property": ["HSE06 single point with band energies, 2 runs (24 atoms, 12 k-points, bands at 3 k-points, spin-polarised): 28 to 79 min each on 32 vCPUs (Intel Xeon).", "PBEsol+U single point, 2 runs (24 atoms, 4 k-points, spin-polarised): 37 s to 2.1 min each on 4 vCPUs (Intel Xeon).", "PBEsol+U search for the lowest filling of the orbitals (24 atoms, 4 k-points, spin-polarised, light settings): 14 min on 4 vCPUs (Intel Xeon).", "Together these used 58 vCPU-hours."]}}